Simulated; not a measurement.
{"formula": "WO3", "space_group": "P2_1/c", "property": "large polarons", "method": {"name": "r²SCAN, by Fröhlich's model and Feynman's solution of it, from the band masses, the Born charges and the vibrations at Γ", "program": "dft", "known_error": "In our tests on six simple semiconductors and halides, the electrons' coupling lay within 20% of the value that follows from measurements in five (listed by Devreese, arXiv:cond-mat/0004497) and was half of it in CuCl (whose measured phonon we took from memory), and holes, edges of d or f bands and compounds of Pb, Bi or Po weren't tested."}, "notes": ["Spin–orbit coupling is left out. Where an edge is made of the levels of W, other than s levels, it can change that carrier's mass severalfold, and the other values change with the mass.", "Masses are in electron masses, at the polar phonons' energy from each band edge, and α is the Fröhlich coupling. The model leaves out short-range forces, which can trap a carrier whatever its α.", "The remaining notes are on the crystal's structure and ground state.", "The gap in r²SCAN is typically 20 to 30% too narrow, by our tests."], "values": {"electron_frohlich_coupling": 2.13, "electron_polaron_binding_meV": 182, "electron_polaron_mass_m_e": 1.4, "hole_frohlich_coupling": 4.03, "hole_polaron_binding_meV": 353, "hole_polaron_mass_m_e": 14, "mean_longitudinal_polar_phonon_meV": 84}, "structure": {"cell": {"a": 5.285, "b": 5.193, "c": 7.741, "beta": 91.37}, "sites": [["W", "4e", 0.2458, 0.2351, 0.2139], ["O", "4e", 0.0394, 0.5371, 0.2827], ["O", "4e", 0.2482, 0.1848, 0.4941], ["O", "4e", 0.4688, 0.5314, 0.7173]], "relaxed_in": "r²SCAN", "starting_structure": "a calculated one from the Materials Project"}, "ground_state": {"method": "r²SCAN", "program": "dft", "energy_above_hull_meV_per_atom": 0, "magnetic_order": "none"}, "notes_on_the_results": {"notes": ["ε∞ is 5.35 and ε₀ is 35.5, and 1/ε∞ − 1/ε₀, as a mean over directions, is 0.154. The longitudinal polar modes that screen most lie between 39 and 122 meV. One mean stands for them only roughly.", "Electrons, at Γ: the conductivity mass is 0.76, and α uses ⟨√m⟩² = 1.1. Summed over the polar modes, α is 2.13, and with a mean phonon of 83 meV the length √(ħ/2mω) is 6.4 Å. The polaron is bound by 182 meV, and its mass is 1.4. With the band's anisotropy, the coupling adds to the polaron's mass, to first order, as α = 2.89 would in a round band. By direction and band, the masses run from about 0.43 to 14 or more, so one mass stands for them only roughly. The band is no ellipsoid, and by a rough estimate its warping could change the polaron's mass by a tenth to a fifth.", "Holes, at Γ: the conductivity mass is 3.3, and α uses ⟨√m⟩² = 4.0. Summed over the polar modes, α is 4.03, and with a mean phonon of 83 meV the length √(ħ/2mω) is 3.4 Å. The polaron is bound by 353 meV, and its mass is 14. With the band's anisotropy, the coupling adds to the polaron's mass, to first order, as α = 5.48 would in a round band. By direction and band, the masses run from about 1.9 to 52 or more, so one mass stands for them only roughly. So heavy a carrier, with so short a length, may really be a small polaron, which this model doesn't describe. Many carriers would lie further from the edge than the band was followed, so the conductivity mass and the polaron's mass are rough.", "Each band within 0.12 eV of an edge is calculated out to 0.4 Å⁻¹ from it, and interpolated smoothly between the calculated directions. The conductivity mass is from the carriers' mean squared speed in those bands, by Boltzmann's weights. Their kT is set to two fifths of the phonons' energy, so that a parabolic band's current would be carried at that energy.", "For the coupling and the range of masses, a band is taken as a parabola in each direction, which understates α and the polaron's mass where it flattens further out. Where it doesn't reach the phonons' energy, the parabola is fitted where it comes nearest to that, and is rough. In the coupling, a split-off band counts by its Boltzmann factor at 300 K, or is left out if it's over 0.04 eV away and flat in some direction. A polaron's mass is the conductivity mass times the factor that Feynman's whole solution gives for the ellipsoid that best fits its band."]}, "run_times": {"this_property": ["r²SCAN DFPT Γ-point phonons, permittivity and Born charges with their ground state (16 atoms, 72 k-points, 288-point k-mesh for the field's response in a reduced basis): 8.7 min on 16 vCPUs (AMD EPYC).", "r²SCAN single point with band energies (16 atoms, 48 k-points, bands at 105 k-points): 5 s on 16 vCPUs (AMD EPYC).", "r²SCAN single point with band energies, 3 runs (16 atoms, 48 k-points): from 10 s (bands at 10 k-points) to 84 s (bands at 302 k-points) on 4 vCPUs (Intel Xeon), summing to 1.8 min.", "Together these used 2.5 vCPU-hours."]}}